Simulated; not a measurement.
{"formula": "RbCu2HfCl8", "space_group": "P-1", "property": "refractive index and optical absorption", "method": {"name": "r²SCAN+rVV10 by independent particles, moved to HSE06's gap, without excitons, local fields, phonons or spin–orbit coupling", "program": "dft", "known_error": "We have no test on magnets, and in our tests on 54 other crystals with direct gaps over 1.2 eV, it missed the refractive index measured below the gap by 3% on average."}, "notes": ["The onsets share the error of HSE06's gap. In our tests on 44 magnetic insulators of 3d metals, HSE06 missed the measured gap, mostly an edge of absorption, by 0.7 eV on average, and was usually too wide.", "The remaining notes are on the crystal's structure and ground state.", "r²SCAN binds monovalent Cu in halides too weakly against divalent Cu and the metal, by 0.3 to 0.5 eV for each Cu atom in our tests against measurement. So it makes the real CuCl, CuBr and CuI unstable, and halides with less Cu too stable.", "Without a U, the gap in r²SCAN+rVV10 of a compound with moments on an open d shell can be several times too narrow.", "r²SCAN+rVV10 can choose the wrong magnetic order, or give one to a crystal that really has none."], "caution": "Some of these results are doubtful; see the notes after them.", "structure": {"cell": {"a": 6.085, "b": 6.572, "c": 8.267, "alpha": 75.48, "beta": 80.22, "gamma": 85.65}, "sites": [["Rb", "1a", 0, 0, 0], ["Cu", "2i", 0.4885, 0.5209, 0.8168], ["Hf", "1g", 0, 0.5, 0.5], ["Cl", "2i", 0.0922, 0.5248, 0.7765], ["Cl", "2i", 0.1691, 0.8312, 0.3636], ["Cl", "2i", 0.3584, 0.3053, 0.4439], ["Cl", "2i", 0.484, 0.2391, 0.0298]], "relaxed_in": "r²SCAN+rVV10", "starting_structure": "a calculated one from the Alexandria database"}, "values": {"refractive_index_at_long_wavelengths": 2.06, "electronic_permittivity": 4.24, "refractive_index_at_589_nm": 1.77, "refractive_index_at_589_nm_by_polarisation": {"at 13° from c": 1.68, "at 27° from b": 1.73, "nearly perpendicular to the bc plane": 1.88}, "birefringence_at_long_wavelengths": 0.473, "birefringence_at_589_nm": 0.201, "abbe_number": null, "onset_of_direct_absorption_at_1_per_μm_eV": 1.09, "onset_above_band_gap_eV": 0.01, "onset_of_direct_absorption_at_10_per_μm_eV": 1.1, "direct_absorption_at_589_nm_per_μm": 1.2, "efficiency_of_an_ideal_solar_cell_0.5_μm_thick_by_direct_absorption_percent": 22.1}, "ground_state": {"method": "r²SCAN+rVV10", "program": "dft", "energy_above_hull_meV_per_atom": 40, "magnetic_order": "antiferromagnetic"}, "notes_on_the_results": {"notes": ["Every transition is moved up by 0.59 eV, which makes the least direct gap 1.09 eV, as in HSE06. That is also its band gap, to within 0.02 eV.", "The transition across r²SCAN+rVV10's least direct gap is weak: its Kane energy 2|p|²/m is 0.06 eV, as a mean over polarisations. No transition at that point up to 3.0 eV higher has a mean Kane energy of 1 eV. But absorption is strong just above that gap, so the transition across the least direct gap doesn't describe the edge.", "Some polarisation reaches 1 per μm at 1.09 eV, and each has done so by 1.48 eV. But they don't all reach it at once until 1.70 eV.", "Up to 8 eV, the mean ε₂, smoothed by 0.1 eV, has peaks of 1.6 at 1.6 eV, 1.2 at 5.0 eV and 3.1 at 6.0 eV.", "Light of 589 nm lies above the direct gap, so the index there is the real part of a complex one, which we haven't tested and which can change fast with the wavelength. The mean index rises by 0.2786 from 656 to 486 nm, for an Abbe number of 2.8, which doesn't count, since the crystal absorbs at or near those wavelengths.", "Sunlight (AM1.5G) offers 44.6 mA/cm² above the band gap of 1.08 eV, of which a film 500 nm thick on a mirror, with no reflection at its front, absorbs 30.9. With only the radiative loss of a perfect absorber with that gap, a film's efficiency would be 22.1%. That is as uncertain as the absorption near the edge.", "The shift exceeds the gap that it corrects, so the strength of the absorption near the edge is uncertain. Where that absorption is strong, the index is uncertain too, even at long wavelengths. In a magnet one shift for all transitions is crude, and those within an ion's own shell, which colour many such crystals, are missing."]}, "run_times": {"this_property": ["HSE06 single point with band energies (24 atoms, 12 k-points, bands at 7 k-points, spin-polarised): 2.0 min on 32 vCPUs (Intel Xeon).", "r²SCAN+rVV10 single point with independent-particle optics (24 atoms, 60 k-points, 253 bands, k·p interpolation between the k-points, spin-polarised): 3.8 min on 16 vCPUs (Intel Xeon).", "r²SCAN+rVV10 single point with independent-particle optics (24 atoms, 60 k-points, 1 k-point for the optics, 41 empty bands, spin-polarised): 70 s on 16 vCPUs (Intel Xeon).", "Together these used 2.4 vCPU-hours."]}}